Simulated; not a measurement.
{"material": "amorphous Hf₃₁Al₃₀Si₂₁Y₁₈ oxide", "nominal_atomic_percent": {"Al": 10.87, "Hf": 11.23, "O": 63.77, "Si": 7.61, "Y": 6.52}, "how_its_cells_were_made": "The learned potential PET-MAD-S 1.6 cooled 6 melts of about 100 atoms (starting temperature 4200 to 4400 K) at 93 to 98 K/ps, with its pressure corrected to DFT's, to 45% of their starting temperature, and then to 300 K in a few ps. VASP, in r²SCAN+rVV10 without spin, then relaxed each glass's atoms and volume at 0 K. Springs kept the hot anions from pairing. So fast a quench leaves more disorder than a real glass has, and the composition may really crystallise or unmix.", "cell": "Number 4 of 6. One cell's values scatter about the glass's.", "atoms_in_the_cell": {"Al": 12, "Hf": 11, "O": 65, "Si": 8, "Y": 6}, "structure": {"method": "A learned potential's quench, last relaxed in r²SCAN+rVV10 by our DFT code.", "cubic_cell_side_angstrom": 10.768, "positions_angstrom": {"Al": [[7.15, 7.01, 0.09], [8.69, 4.54, 3.0], [7.78, 2.93, 1.09], [3.37, 3.9, 9.58], [4.89, 2.65, 4.62], [4.81, 9.77, 5.6], [0.99, 5.94, 8.98], [7.62, 9.97, 0.62], [0.28, 6.51, 2.67], [9.28, 7.5, 7.95], [5.1, 0.21, 2.71], [7.46, 2.32, 3.89]], "Hf": [[5.98, 7.48, 7.78], [4.81, 7.55, 3.16], [5.18, 4.58, 1.86], [8.6, 7.95, 3.11], [5.09, 1.64, 7.76], [2.64, 6.38, 0.66], [4.69, 9.58, 0.01], [6.98, 4.23, 8.47], [8.76, 1.77, 8.98], [0.04, 7.85, 5.4], [1.0, 0.17, 10.18]], "O": [[2.35, 0.7, 3.74], [3.94, 8.1, 1.2], [3.94, 0.58, 1.39], [6.12, 10.42, 1.4], [6.49, 5.54, 6.75], [8.77, 7.72, 0.58], [5.52, 2.73, 0.85], [0.53, 5.89, 4.45], [9.33, 6.13, 2.53], [5.55, 5.78, 4.1], [10.2, 6.83, 9.39], [2.66, 3.23, 8.06], [2.92, 5.04, 5.95], [6.7, 8.06, 3.01], [6.98, 6.16, 9.28], [6.96, 2.08, 7.88], [6.61, 8.66, 10.63], [7.76, 3.24, 10.12], [8.09, 5.49, 4.6], [8.13, 1.54, 2.16], [0.65, 7.34, 0.98], [10.45, 8.75, 7.58], [9.34, 3.77, 1.43], [7.81, 8.39, 7.9], [4.05, 6.92, 7.31], [5.82, 0.24, 6.43], [1.33, 5.26, 1.91], [1.73, 7.46, 6.54], [2.17, 7.13, 9.5], [0.02, 8.12, 3.4], [1.17, 0.11, 8.04], [8.84, 8.55, 4.98], [9.02, 3.22, 4.19], [4.05, 5.03, 0.06], [3.68, 5.93, 2.42], [8.81, 3.75, 7.73], [6.36, 6.05, 1.27], [8.17, 0.39, 10.23], [4.1, 3.5, 3.35], [8.71, 9.83, 2.13], [10.57, 9.38, 10.29], [10.51, 0.62, 3.31], [7.07, 3.79, 2.55], [9.34, 0.41, 7.43], [8.15, 0.6, 4.43], [1.2, 3.14, 5.77], [5.04, 3.58, 8.7], [1.64, 4.76, 10.1], [3.02, 2.51, 10.64], [10.62, 1.91, 9.78], [1.1, 0.94, 1.21], [4.69, 9.67, 3.83], [3.48, 7.39, 4.68], [6.41, 3.48, 5.12], [0.41, 10.11, 5.69], [4.82, 8.76, 8.89], [4.87, 0.85, 9.72], [9.67, 6.55, 6.57], [2.71, 9.97, 10.08], [5.94, 8.48, 6.05], [3.36, 10.08, 6.49], [4.01, 2.16, 6.03], [0.83, 5.01, 7.52], [1.14, 2.83, 2.82], [5.8, 1.47, 3.7]], "Si": [[1.17, 1.2, 2.81], [8.96, 0.43, 3.03], [1.96, 4.04, 6.89], [10.67, 10.29, 7.21], [3.08, 6.7, 6.06], [4.37, 1.72, 0.29], [10.28, 7.86, 10.74], [6.61, 5.16, 5.14]], "Y": [[0.57, 3.32, 0.72], [7.73, 9.99, 6.22], [2.74, 8.8, 8.18], [2.08, 0.92, 5.82], [2.21, 4.46, 3.76], [9.83, 4.46, 5.91]]}}, "density": {"method": "The volume that VASP's r²SCAN+rVV10 gave after the learned potential's quench.", "known_error": "It was 4% from the measured density (root mean square) in 45 oxide glasses and dense films.", "g_per_cm3": 5.43}, "thermal_conductivity": {"method": "Calculated by the harmonic theory of Allen and Feldman, in r²SCAN+rVV10 without spin, by our plane-wave PAW DFT code. That relaxed the cell's atoms again at its volume, to 0.003 eV/Å, and found its force constants by perturbation theory, at 500 eV and Γ. They were interpolated to 4×4×4 wavevectors, with the long-ranged forces of the Born charges. A mode's diffusivity sums its couplings to the others by the heat flux, and we gave that sum's delta function a Gaussian's standard deviation of 1.3 meV, which is four spacings of the lower half of the modes. The modes have Bose–Einstein statistics, and the structure is frozen at every temperature. Anharmonicity, the long free paths of sound waves, any electrons' heat and a film's interfaces are left out.", "known_error": "It usually reads low, and it failed its check on films. For about 55 bulk oxide glasses at room temperature, it gave a median 0.8 of the measured value, and 0.65 to 1.1 for eight in ten. About a quarter of those were measured as diffusivities, which we multiplied by our own heat capacities. For 19 oxide and nitride films the median was 0.8 too, but that range was 0.5 to 1.6, and it predicted the changes between one laboratory's films no better than assuming none. In–Zn and In–Ga–Zn oxides read 0.45 to 0.75, and no oxide of Hf or Zr could be checked. Other temperatures are nearly unchecked, and the cold values can be much lower still, as Si₃N₄'s was at 100 K.", "cautions": ["Some of these results are doubtful; see the notes after them."], "at_300_k_w_per_m_k": 0.803, "along_x_y_and_z_at_300_k_w_per_m_k": [0.791, 0.789, 0.828], "by_temperature_w_per_m_k": {"100 K": 0.381, "150 K": 0.539, "200 K": 0.656, "250 K": 0.741, "300 K": 0.803, "400 K": 0.883, "500 K": 0.93, "600 K": 0.959}, "notes_on_the_results": {"cautions": ["In this cell, some interpolated modes away from Γ are imaginary, and are left out."]}}, "dielectric_response": {"method": "Perturbation theory in r²SCAN+rVV10 by our DFT code, on a shifted 2×2×2 mesh, with the ions' part from the harmonic modes at Γ. One soft mode can dominate that part in a cell.", "known_error": "These weren't themselves checked against measurements. In 356 oxide cells both constants were a median 2% above those of a method in VASP, whose static constant erred by about 25% against measured oxides. That one was 1.6 to 1.8 times too high for five of nine films with much La or Zr, and only 0.4 to 0.6 of the four highest measured constants, those of Nb₂O₅, SrTa₂O₆, LaLuO₃ and a bismuth borate.", "electronic_dielectric_constant": 3.35, "static_dielectric_constant": 12.8, "mean_born_charges_e": {"Al": 2.88, "Hf": 4.7, "O": -2.08, "Si": 3.32, "Y": 3.75}}, "run_times": ["r²SCAN+rVV10 relaxation, perturbation theory with a field and Allen–Feldman sums in our DFT code (102 atoms): 565 s on 16 vCPUs (AMD EPYC)."]}